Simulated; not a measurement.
{"formula": "LuNbO4", "space_group": "P2/c", "property": "point defect", "of": {"defect": "N on O's site", "site": ["O", "4g", 0.2605, 0.4403, 0.9799]}, "method": {"name": "HSE06 supercell at one k-point, with the atoms held where r²SCAN left them after a search in PBEsol, and corrected for its size", "program": "VASP 6.6.1, with our DFT code for the band gap and the permittivities, and pydefect 0.10.1 for the correction"}, "notes": ["In such a compound of Nb, HSE06's gap may be too wide as well as too narrow, and the levels' depths err with it.", "The remaining notes are on the crystal's structure and ground state.", "In a wide-gap oxide of Ti, V, Nb, Ta, Mo or W, the gap in r²SCAN is typically 0 to 15% below the measured edge of absorption, by our tests."], "caution": "Some of these results are doubtful; see the notes after them.", "values": {"host_band_gap_eV": 4.97, "stable_charges": [3, 2, -1], "further_charges_may_be_stable": true, "transition_levels": [{"charges": "+3/+2", "above_valence_band_eV": 1.75, "below_conduction_band_eV": 3.22}, {"charges": "+2/-1", "above_valence_band_eV": 1.95, "below_conduction_band_eV": 3.02}]}, "structure": {"cell": {"a": 5.051, "b": 5.358, "c": 5.246, "beta": 95.29}, "sites": [["Lu", "2e", 0, 0.2409, 0.25], ["Nb", "2f", 0.5, 0.7088, 0.25], ["O", "4g", 0.2503, 0.0744, 0.5891], ["O", "4g", 0.2605, 0.4403, 0.9799]], "relaxed_in": "r²SCAN", "starting_structure": "a calculated one from the Materials Project"}, "ground_state": {"method": "r²SCAN", "program": "our DFT code", "energy_above_hull_meV_per_atom": 0, "magnetic_order": "none"}, "notes_on_the_results": {"notes": ["Charges from +3 to −1 were calculated, in a supercell of 96 atoms whose images lie 10.7 Å apart. There, at one mean-value k-point, away from Γ, VASP relaxed 17 defect structures with PBEsol, and then, with r²SCAN, the best at each charge that the defect held. A relaxation stops, often at its first step in the second functional, once it is predicted to gain under 4 meV more in the first or 8 meV in the second, and that gain is counted. One that runs out of steps may have up to 50 meV left. The size correction (after Kumagai and Oba) uses a static permittivity of 15 to 23 by axis. Of two sites it is on the one that is lowest at a charge of −1, by 0.23 eV in PBEsol. Its other charges were started only there, and on another site its levels may differ.", "VASP then ran HSE06 on five of the defect's structures and on the perfect cell, with the atoms held. Those are the states that were stable in r²SCAN or might become so, and the hybrid hasn't tested any other charge. The valence-band top is the perfect cell's highest level, moved by r²SCAN's step from its k-point to the true top, and the gap of 5.0 eV is HSE06's by our DFT code.", "As the Fermi level rises through the gap, the defect's charge goes from +3 to +2, then −1. (+3/+2) lies 1.75 eV above the valence-band top and 3.22 eV below the conduction-band bottom. (+2/−1) lies 1.95 eV above the valence-band top and 3.02 eV below the conduction-band bottom. It takes more than one electron at once (negative U), and there the charge +1 lies 0.05 eV higher and 0 lies 0.21 eV higher.", "Counting from the valence-band top, the study from r²SCAN's energies, in the same gap, has (+3/+2) at 1.55 eV; (+2/−1) at 1.87 eV.", "At a charge of −1, it has 2 Nb at 1.92 to 2.14 Å and 2 Lu at 2.30 to 2.35 Å, where O had 2 Nb at 1.96 to 2.29 Å and 2 Lu at 2.29 to 2.41 Å. At a charge of +2, with one unpaired electron and 66% of the atoms' spin on one N, it has 1 O at 1.36 Å, 1 Nb at 2.06 Å and 1 Lu at 2.48 Å, where O had 2 Nb at 1.96 to 2.29 Å and 2 Lu at 2.29 to 2.41 Å (of which 1 Lu is now 2.78 Å away and 1 Nb is now 3.38 Å away), and lies 1.0 Å off the site. At a charge of +3, it has 2 O at 1.43 Å, 1 Nb at 2.13 Å and 1 Lu at 2.42 Å, where O had 2 Nb at 1.96 to 2.29 Å and 2 Lu at 2.29 to 2.41 Å (of which 1 Lu is now 3.50 Å away and 1 Nb is now 3.60 Å away), and lies 1.5 Å off the site.", "At a charge of +2, HSE06 leaves a force of 0.8 eV/Å, net of any in the perfect cell, on an atom, so that state might gain up to some tenths of an eV by relaxing.", "No charge more positive than +3 was calculated, though it may reach one, so a level may be missing. Only the nearest neighbours are listed, so longer bonds may be left out.", "Another form of this crystal is 5 meV per atom lower, so this one may be unstable to a distortion that this supercell can't hold."], "on_the_method": {"known_error": "Only two deep acceptors' levels were checked, which were 0.06 and 0.13 eV deeper than measured."}}, "run_times": {"this_property": ["Our DFT code, r²SCAN single point (12 atoms, 72 k-points): 8 s on 4 vCPUs (Intel Xeon).", "Our DFT code, HSE06 single point with band energies (12 atoms, 40 k-points, bands at 3 k-points): 52 s on 16 vCPUs (AMD EPYC).", "Our DFT code, r²SCAN single point with band energies (12 atoms, 160 k-points, bands at 4 k-points): 13 s on 4 vCPUs (Intel Xeon).", "Our DFT code, r²SCAN DFPT Γ-point phonons, permittivity and Born charges with their ground state (12 atoms, 72 k-points, further k-points of its own for the field's response): 25 s on 16 vCPUs (AMD EPYC).", "pydefect, finite-size charge corrections, 22 runs: 2 to 4 s each on 4 vCPUs, summing to 59 s.", "Its runs, timed or not, include those on the perfect crystal, and the semilocal search for the defect's structures."]}}